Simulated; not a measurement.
{"formula": "Co2CrGa", "space_group": "Fm-3m", "property": "Bader charges", "method": {"name": "r²SCAN, with Bader's analysis of the density", "program": "our DFT code", "known_error": "In our tests on over 100 crystals, our DFT code's and VASP's mean charges of an element differed by 0.01 e in the median, and by about 0.3 e at most, in perchlorates, where our DFT code's match a calculation with all the electrons."}, "notes": ["A Bader charge is not an oxidation state: in a salt it's usually smaller, and in an alloy it also counts how the atoms share the space.", "Our own script averages the atoms' charges, and gives any maximum of the density on a bond between two like atoms of a non-metal or metalloid to those atoms.", "Electrons between the atoms, as in an electride, count as an atom's unless the density has a maximum there.", "The remaining notes are on the crystal's structure and ground state.", "r²SCAN puts the magnetic metals Cr, Fe and Co too low in energy beside many of their compounds, so one that has been made can seem unstable, most of all where that element is among its competing phases.", "r²SCAN can give a metal moments that are too large, or that the real one lacks, and can choose the wrong order."], "caution": "The crystal's structure or ground state is in some doubt; see the notes after the results.", "values": {"mean_charges_e": {"Co": -0.46, "Cr": 0.74, "Ga": 0.18}, "mean_basin_volumes_Å3": {"Co": 12.1, "Cr": 9.9, "Ga": 11.6}}, "structure": {"cell": {"a": 5.674}, "sites": [["Co", "8c", 0.25, 0.25, 0.25], ["Cr", "4a", 0, 0, 0], ["Ga", "4b", 0.5, 0.5, 0.5]], "relaxed_in": "r²SCAN", "starting_structure": "a measured one from the Crystallography Open Database"}, "ground_state": {"method": "r²SCAN", "program": "our DFT code", "energy_above_hull_meV_per_atom": 35, "magnetic_order": "ferromagnetic"}, "notes_on_the_results": {"notes": ["The remaining notes are on the crystal's structure and ground state.", "Its volume ends 7% smaller than in the measured structure from which it began, which is beyond the usual error."]}, "run_times": {"this_property": ["Our DFT code, r²SCAN single point with Bader charges (4 atoms, 6,912 k-points, spin-polarised): 34 s on 4 vCPUs (AMD EPYC)."]}}